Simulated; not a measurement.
{"step": "SiH3N(CH3)2* → SiH2N(CH3)2* + H*", "covered_by": "Cl*, 10 in the cell, or 8.1 a nm²", "face": "tetragonal MoSi₂(112)", "about": "Part of a network of reactions for the thermal atomic layer deposition of MoSi2 on itself. The slab was cut from the crystal at rev-vdW-DF2's lattice (a = 3.215, c = 7.867 Å), and is 8.3 Å thick, with its lowest 57% of atoms held and Si outermost. In rev-vdW-DF2 it had the lowest surface energy of 19 endings of 9 low-index faces that aren't polar, each in its smallest cell, at chemical potentials midway between those of the film's equilibria with its two neighbouring solids. In rev-vdW-DF2's tests of this slab with Cl, CO and an adatom, a finer k-mesh than the energies' moved an energy of adsorption by up to 0.02 eV (1.8%), a wider cell (where the site was the same) by 0.03 eV (2.3%), and more held layers by 0.09 eV (7.4%), where the percentages are of those energies' mean size. Its outer atoms shift off their symmetric places, in patterns that lie within 0.02 eV a cell of one another. The film is taken to be this form of the crystal, though it may grow in another, or be amorphous.", "method": "Plane-wave PAW DFT in our DFT code. rev-vdW-DF2 made the structures and vibrations, from starts that learned potentials proposed, and r²SCAN+rVV10, optB88-vdW and RPBE are single points on those structures. optB88-vdW is close kin to rev-vdW-DF2, so their agreement shows little. RPBE has no dispersion, so it binds large fragments too weakly, to the slab and to each other. A star marks what is adsorbed. Energies are electronic, with no zero-point energy unless they say so. PET-MAD ran with D3 dispersion. The slab is Mo24Si60, with its lowest 48 atoms held, in a cell of 1.24 nm² by 27.5 Å, with a dipole correction. Its k-mesh is 2×2 shifted for structures and 3×3 for energies, which are extrapolated from a Gaussian smearing of 0.2 eV. Each energy had a search for lower electronic states. rev-vdW-DF2's also tested for a magnet, and the other methods have spin only where it found one. In a bond or a structure the slab's atoms are marked (s) and the layer's (l), and z is from the slab's highest atom under the layer alone. Atoms count as bonded within 1.22 times the sum of their covalent radii plus 0.1 Å, and hollows of different stacking aren't told apart. Wavenumbers are with the slab held still, so by the reduced mass the stretch of a bond to one of its atoms is too low, by up to about half where that atom is much the lighter. The layer is held still too, so the stretch of a heavy atom's bond to one of its light atoms can be several times too low. The layer's copies are spectators, and whatever the equation names is added to them. Every structure has that same count, which stay whole on the slab but are arranged anew, and its energy is taken against the layer alone, as its own search arranged it, which needn't be the lowest way. What is added can squeeze the spectators into the rest of a small cell, which can cost more than on a wide face at this coverage. Only a metal atom that is added, bare or in a complex, may bond to spectators, and not if one of its ligands is their like. Any other bond to one counts as another species, and so as another step. Whether such a layer would form, or last at a process's temperature, isn't tested here. Each reactant and product is at its lowest found, in a cell of its own with the whole layer. But SiH3N(CH3)2* was sought by landing the free molecule, so a lower form may lie behind a barrier. A path may pass through such a form, and the values still count from the given one.", "the_layer_alone_in_rev-vdW-DF2": {"copies_by_their_bonds": {"Cl to 1 Si": 7, "Cl to 1 Mo and 1 Si": 3}, "it_rebuilds_the_face": "It moves atoms of the slab by up to about 1.3 Å."}, "search": "The learned potential PET-MAD began 18 scans and 40 guesses with the bonds half made, tried tops in 64 further arrangements of the spectators, and refined the lowest. DFT tried 2 of its lowest paths, and a lower one may exist. Moves between sites, of the spectators too, are taken to be faster than the step.", "known_errors": ["Against 15 barriers of small molecules on Ru, Rh, Ir and NiAl, derived from measurements (three are those of functionals that match molecular beams, one of them RPBE), the mean absolute error was 0.41 eV (46% of the mean size) in rev-vdW-DF2, 0.50 (55%) in r²SCAN+rVV10, 0.35 (39%) in optB88-vdW and 0.16 (18%) in RPBE. On average rev-vdW-DF2 put the 7 from the gas 0.56 eV (77%) too low, the 5 splittings on the surface 0.29 eV (31%) too low and the 3 recombinations 0.28 eV (22%) too high. In rev-vdW-DF2, 29 differences between them of over 0.2 eV (0.87 on average) were 58% off, and 86% had the right sign. So rev-vdW-DF2 missed our pass mark (0.2 eV and 25%, with differences under 50% off and 85% right in sign). RPBE met it. Trends between faces are barely tested. No measured case had a halogen, a precursor or a large ligand, or was on Mo or a silicide.", "That check is of clean faces. Among spectators only two values were checked, water's binding among O on Ru and CO's barrier to burning among O on Rh (with 0.44 of a layer, against the measured 0.5), and the mean absolute error was 0.18 eV (20% of the mean size) in rev-vdW-DF2, 0.33 (37%) in r²SCAN+rVV10, 0.18 (21%) in optB88-vdW and 0.27 (30%) in RPBE. These are too few for a pass.", "A lower arrangement may exist. A fragment that is no step's reactant has seldom had such a start.", "Of 161 random states and tops on covered faces, a search twice as long from another seed found one lower by over 0.1 eV for 29 (18%), by 1.12 eV at most, and only a higher one for 25. It found one for 1 of the 2 that had none.", "In 14 random cases with no spin in the narrower cells, VASP's r²SCAN+rVV10 gave the saddles' heights over their two ends within 0.008 eV of this program's on average (1.0% of their mean size), and 0.04 eV at worst."], "outcome": "The top is a saddle that was converged on DFT's forces, with a negative curvature along its mode. DFT relaxations from its two sides gave the structures before and after it. Those could stop at 0.05 eV/Å, so either may be a shelf and no true minimum.", "top_above_the_reactants_eV": {"covered": {"rev-vdW-DF2": 1.5, "r²SCAN+rVV10": 1.65, "optB88-vdW": 1.45, "RPBE": 1.94, "range": "0.49 eV, 30% of their mean size (0.20 eV without RPBE)"}, "clean": {"rev-vdW-DF2": 0.41, "r²SCAN+rVV10": 0.48, "optB88-vdW": 0.47, "RPBE": 0.45}}, "top_above_the_free_molecule_eV": {"covered": {"r²SCAN+rVV10": 1.12, "optB88-vdW": 0.78, "RPBE": 2.33, "signs": "agree"}, "clean": {"rev-vdW-DF2": -0.87, "r²SCAN+rVV10": -0.9, "optB88-vdW": -0.84, "RPBE": 0.22}}, "rise_of_the_top_from_the_clean_face_eV": {"r²SCAN+rVV10": 2.02, "optB88-vdW": 1.62, "RPBE": 2.11, "signs": "agree"}, "rates": {"about": "By transition-state theory, at kT/h over the highest in free energy of the top and the two sides, with no tunnelling, diffusion or count of equivalent paths. Where two fragments meet, a constant is per site, and is to be multiplied by both coverages. The adsorbate's atoms vibrate harmonically on a rigid slab, with imaginary modes and those under 50 cm⁻¹ raised to that, which understates the entropy of what is loosely bound. They leave out the layer's own vibrations and the entropy of its arrangements. The products apart have no energy here, so no rise to them is counted.", "°C": [200, 300, 400], "forward": {"rev-vdW-DF2_zero_point_change_to_the_top_eV": 0.0, "rev-vdW-DF2_prefactor_over_the_top_at_300_°C_per_s": "1.8e+11", "log10_rate_constant_per_s": {"rev-vdW-DF2": [-4.7, -1.9, 0.1], "r²SCAN+rVV10": [-6.3, -3.2, -1.1], "optB88-vdW": [-4.1, -1.4, 0.4], "RPBE": [-9.4, -5.8, -3.2], "range": [5.3, 4.4, 3.6], "range_without_RPBE": [2.2, 1.8, 1.5]}}, "from_the_gas": {"about": "Of an ideal gas that is trapped at every collision, and then either leaves or takes this step, on 15 sites a nm². It assumes a free way to where the path begins, which may be a ready hole in the layer, so the real chance may be orders of magnitude lower.", "collisions_per_site_and_s_at_10_Pa": [9300.0, 8500.0, 7800.0], "log10_chance_per_collision_if_the_way_in_is_free": {"rev-vdW-DF2": [-16.7, -14.7, -13.2], "r²SCAN+rVV10": [-18.2, -15.9, -14.3], "optB88-vdW": [-14.6, -12.9, -11.7], "RPBE": [-31.1, -26.6, -23.3], "range": [16.5, 13.7, 11.6], "range_without_RPBE": [3.6, 3.0, 2.6]}}}, "in_rev-vdW-DF2": {"apart": {"SiH3N(CH3)2*": "it lies clear of the slab", "H*": "H to 1 Mo and 1 Si"}, "along_the_path": {"before": {"eV_against_the_top_on_the_structures_mesh": -1.5, "parting_Si10–H13_Å": 1.52, "bonded": "it lies clear of the slab"}, "top": {"eV_against_the_top_on_the_structures_mesh": 0.0, "parting_Si10–H13_Å": 2.74, "bonded": "Si to 1 Si; H to 1 Si"}, "after": {"eV_against_the_top_on_the_structures_mesh": -0.14, "parting_Si10–H13_Å": 3.35, "bonded": "Si to 1 Si; H to 1 Mo and 1 Si"}}, "at_the_top": {"bonds_to_the_slab_Å": {"Si10–Si(s)": [2.58], "H13–Si(s)": [1.5]}, "own_bonds_Å": {"C1–N5": 1.45, "N5–C6": 1.45, "N5–Si10": 1.72, "Si10–H11": 1.48, "Si10–H12": 1.48}, "bader_charge_e": -0.22, "bader_charges_e": {"C1": 0.34, "N5": -1.42, "C6": 0.35, "Si10": 2.24}, "work_function_eV": {"the_layer_alone": 5.7, "with_it": 5.04}, "wavenumbers_cm-1": "59 76 105 110 132 173 203 239 306 318 375 403 502 599 655 719 761 865 991 1045 1071 1119 1172 1267 1394 1417 1419 1430 1439 1463 2014 2183 2222 2895 2903 2942 2947 3023 3039", "to_the_nearest_spectators_Å": ["H13–Cl(l) 2.61", "H13–Cl(l) 2.63", "Si10–Cl(l) 3.31"], "structure_Å": "C1 0.00 0.00 3.13; H2 0.51 -0.82 2.60; H3 -0.20 -0.33 4.16; H4 -0.98 0.18 2.64; N5 0.82 1.20 3.13; C6 0.17 2.33 3.77; H7 -0.71 2.67 3.21; H8 -0.16 2.04 4.78; H9 0.87 3.18 3.87; Si10 2.29 1.26 2.24; H11 3.12 2.36 2.80; H12 2.83 -0.11 2.35; H13 1.12 0.47 -0.11; Si(s) 2.26 1.43 -0.34; Cl(l) -1.17 1.63 0.36; Cl(l) 2.23 -1.87 0.31; Cl(l) 5.34 0.33 1.35"}}, "notes": ["SiH3N(CH3)2* is bound differently on the clean face (N to 1 Si), so the two faces' values are of unlike states.", "In RPBE the reactant lies above the free molecule at this structure, so barriers and rates from that state mean little there."], "doubts": ["Some of these results are doubtful; see the notes after them."], "notes_on_the_results": {"doubts": ["SiH3N(CH3)2*, with the layer, moves an atom of the slab by about 1.35 Å, so it doesn't simply lie on the face as that was cut.", "H*, with the layer, moves an atom of the slab by about 1.33 Å, so it doesn't simply lie on the face as that was cut.", "On a rigid slab the saddle has no imaginary mode, so its lowest one is left out of the rates.", "The top, with the layer, moves an atom of the slab by about 1.41 Å, so it doesn't simply lie on the face as that was cut."]}, "run_times": ["a search for a fragment's layers with the learned potential PET-MAD (102 atoms): 1,778 s on 16 vCPUs (AMD EPYC).", "anneals by molecular dynamics, and relaxations with a learned potential, and not DFT (94 atoms): 93 s on one shared H100.", "relaxations with a learned potential, and not DFT (94 atoms): 1 s on one shared H100.", "rev-vdW-DF2 relaxation of a slab in our DFT code, 5 runs (94 atoms): 45 to 151 s each on 16 vCPUs (AMD EPYC, Intel Xeon).", "rev-vdW-DF2 single point on a slab in our DFT code, with a search for lower electronic states, 4 runs (94 to 107 atoms): 84 to 564 s each on 16 vCPUs (AMD EPYC, Intel Xeon).", "a search for a fragment's poses with the learned potential PET-MAD (97 atoms): 1,043 s on 16 vCPUs (AMD EPYC).", "a search for a step's saddles with the learned potential PET-MAD, 2 runs (97 to 107 atoms): 1,385 to 1,905 s each on 16 vCPUs (AMD EPYC).", "a search for a fragment's poses among spectators with the learned potential PET-MAD (107 atoms): 1,151 s on 16 vCPUs (AMD EPYC).", "rev-vdW-DF2 search for a saddle and its ends in our DFT code, with the learned potential PET-MAD choosing the steps, 2 runs (107 atoms): 1,550 to 1,787 s each on 16 vCPUs (AMD EPYC, Intel Xeon).", "r²SCAN+rVV10 single point on a slab in our DFT code, with a search for lower electronic states, 2 runs (94 to 107 atoms): 147 to 399 s each on 16 vCPUs (AMD EPYC, Intel Xeon).", "optB88-vdW single point on a slab in our DFT code, with a search for lower electronic states, 2 runs (94 to 107 atoms): 60 to 107 s each on 16 vCPUs (Intel Xeon).", "RPBE single point on a slab in our DFT code, with a search for lower electronic states, 2 runs (94 to 107 atoms): 35 to 41 s each on 16 vCPUs (AMD EPYC).", "rev-vdW-DF2 relaxation of a held top in our DFT code, with the learned potential PET-MAD choosing the steps (107 atoms): 75 s on 16 vCPUs (AMD EPYC).", "rev-vdW-DF2 force constants of an adsorbate by finite differences in our DFT code, 3 runs (107 atoms): 277 to 775 s each on 16 vCPUs (AMD EPYC, Intel Xeon)."]}